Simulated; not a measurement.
{"formula": "Au5Si", "space_group": "P1", "property": "relaxed structure and formation energy", "method": {"name": "r²SCAN", "program": "dft", "known_error": "On alloys and other crystals with few anions or none in our tests, it missed measured formation enthalpies by 0.05 eV per atom and volumes by 1.5% on average. Its competing phases and elements may have used any of our builds. Put on one zero, their energies agreed within 0.13 meV per atom in nine of ten, but about one magnetic run in fifty ended in another state."}, "notes": ["A learned potential took the relaxation's first steps, and DFT finished it. No distortion of lower symmetry was looked for, except any that an order of spins or orbitals brings, so the crystal may be unstable against one.", "The values with spin–orbit coupling rest on a further run, with no atom moved. All the others leave it out.", "The hull is built from a list of measured and predicted phases of these elements, in the same method. Most of those were relaxed by a learned potential and then loosely by DFT, which in a few left the potential's cell as it was.", "In our tests the cohesive energies of 22 transition metals missed by 0.4 eV per atom on average, and a compound carries its elements' errors in proportion.", "The states at the Fermi level are averaged over about 0.1 eV.", "A label such as Au1 counts that element's sites, in the structure's order.", "The formation energy is relative to fcc Au and diamond Si."], "structure": {"cell": {"a": 4.881, "b": 5.032, "c": 5.466, "alpha": 62.2, "beta": 84.56, "gamma": 70.17}, "sites": [["Au", "1a", 0, 0, 0], ["Au", "1a", 0.0128, 0.6282, 0.5904], ["Au", "1a", 0.3622, 0.2642, 0.1109], ["Au", "1a", 0.5212, 0.104, 0.6558], ["Au", "1a", 0.6447, 0.6161, 0.1954], ["Si", "1a", 0.0335, 0.1393, 0.4956]], "relaxed_in": "r²SCAN", "before_relaxation": {"source": "a calculated one from the Alexandria database", "space_group": "P1", "cell": {"a": 4.909, "b": 5.101, "c": 5.487, "alpha": 62.69, "beta": 83.41, "gamma": 69.34}, "sites": [["Au", "1a", 0, 0, 0], ["Au", "1a", 0.0129, 0.624, 0.5886], ["Au", "1a", 0.3625, 0.2707, 0.1062], ["Au", "1a", 0.5197, 0.0953, 0.6573], ["Au", "1a", 0.6424, 0.6159, 0.1987], ["Si", "1a", 0.0297, 0.1355, 0.4927]]}}, "values": {"formation_energy_eV_per_atom": 0.035, "energy_above_hull_meV_per_atom": 51, "cohesive_energy_eV_per_atom": 3.59, "band_gap_eV": 0.0, "states_at_fermi_level_per_eV_per_atom": 0.23, "unenhanced_sommerfeld_coefficient_mJ_per_K2_per_mol_of_atoms": 0.54, "density_g_per_cm3": 15.1, "volume_Å3_per_atom": 18.56, "magnetic_order": "none", "formation_energy_with_spin_orbit_eV_per_atom": 0.032, "band_gap_with_spin_orbit_eV": 0.0, "states_at_fermi_level_with_spin_orbit_per_eV_per_atom": 0.24, "dimensions_of_bonding": 3, "is_polar": true, "nearest_neighbours_Å": {"Au–Si": 2.41}, "neighbours": {"Au1": "2 Si at 2.51 and 3.13 Å and 8 Au at 2.79 to 3.07 Å", "Au2": "2 Si at 2.41 and 2.71 Å and 6 Au at 2.84 to 2.97 Å", "Au3": "1 Si at 2.49 Å and 7 Au at 2.79 to 3.07 Å", "Au4": "2 Si at 2.54 and 2.61 Å and 8 Au at 2.77 to 3.06 Å", "Au5": "1 Si at 2.42 Å and 7 Au at 2.77 to 3.06 Å", "Si": "8 Au (7 at 2.41 to 2.71 and 1 at 3.13 Å)"}, "lowest_mixture_of_other_formulas": [{"formula": "Au4Si", "space_group": "I-42m", "share_of_atoms": 0.833, "formation_energy_eV_per_atom": -0.019, "structure_is_from": "OQMD"}, {"formula": "Au", "share_of_atoms": 0.167}], "energy_above_that_mixture_meV_per_atom": 51}, "notes_on_the_results": {"notes": ["Learned potentials relaxed some other structures of this formula and put them higher, and DFT didn't calculate them. The nearest is in space group R32, and is estimated to lie about 95 meV per atom higher.", "The relaxed crystal is itself among the listed phases, one from Alexandria.", "No lower state came from starting with parallel spins."]}, "run_times": {"relaxation_and_ground_state": ["The learned potential PET-MAD, first guess at the structure, which DFT may not use (6 atoms): 25 s on 4 vCPUs (Intel Xeon).", "r²SCAN single point, 2 runs (6 atoms): 15 s (294 k-points, light settings) and 17 s (80 k-points, spin-polarised) on 4 vCPUs (AMD EPYC).", "r²SCAN single point, 3 runs (6 atoms): from 12 s (294 k-points, spin-polarised, light settings) to 19 s (810 k-points) on 16 vCPUs (AMD EPYC), summing to 43 s.", "r²SCAN relaxation, 2 runs (6 atoms): 23 s (378 k-points, 6 steps) and 25 s (810 k-points, 4 steps) on 16 vCPUs (AMD EPYC).", "r²SCAN single point with band energies (6 atoms, 432 k-points, bands at 1,050 k-points): 24 s on 16 vCPUs (AMD EPYC).", "r²SCAN single point with density of states (6 atoms, 180 k-points, 1,440-point k-mesh for the density of states): 16 s on 16 vCPUs (AMD EPYC).", "r²SCAN+SOC single point with density of states (6 atoms, 180 k-points, 1,440-point k-mesh for the density of states): 73 s on 16 vCPUs (AMD EPYC).", "Together these used 58 vCPU-minutes."]}}